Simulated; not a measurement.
{"guest": "Ge", "face": "Mo₃Si(110)", "about": "Ge in place of Si, from the face inwards. That bears on whether it gathers at the face of a growing film of Mo3Si, or is buried in it. The face was cut from the crystal with a = 4.89 Å, with Si outermost.", "method": "Plane-wave PAW DFT in VASP 6.6.1, with its usual datasets at 450 eV. rev-vdW-DF2 made the structures, from the proposals of the learned potential PET-MAD. RPBE, BEEF-vdW and r²SCAN+rVV10 are single points on those, with all lengths scaled to each one's own lattice. The face is an ideal one, in a small cell with no other defect, and energies are electronic unless they say otherwise. The slab is Mo36Si16, 10.1 Å thick with its lowest 16 atoms held, in a cell of 0.68 nm² by 23.9 Å. Its k-mesh is 3×3 for structures and 4×4 shifted for energies, which are extrapolated from a Gaussian smearing of 0.2 eV, and have a dipole correction. The slab's runs have no spin, and each state was tested for a magnet from one start in rev-vdW-DF2. Against rev-vdW-DF2's, lengths are +0.8% in RPBE, +0.4% in BEEF-vdW, -0.2% in r²SCAN+rVV10. The guest is counted from solid Ge, and the atom that it replaces from solid Si, which needn't be in equilibrium with this compound.", "search": "One Si atom was replaced in each of 2 of its planes. At each site, PET-MAD relaxed 32 starts up to 1.5 Å off the site, and DFT the lowest one or two that stayed within 2.4 Å of it and left the other atoms on theirs. Any structure in which whole planes of the film had slid was set aside, even if lower, since these values are for the unfaulted film. The guest may be lower between the atoms, on top of the face, or where a neighbour has filled the site, none of which is sought here, and nor is any barrier.", "known_errors": ["Our check against measurements, mostly quoted ones, had only lone atoms in pure metals, with no halogen and only two on a lattice site. It added the interstitials' zero-point energies. For the deepest H's energy against the enthalpy of solution in the bulk, in 14 cases (H), rev-vdW-DF2 was off by a mean 0.11 eV (24% of their mean size), and by 21% in the changes between them, which met our mark. The first figure is 42% in RPBE, 52% in BEEF-vdW and 23% in r²SCAN+rVV10. For the face's state against the deepest, beside the enthalpy of segregation, in 15 cases (C, S, Si and H), rev-vdW-DF2 was off by a mean 0.29 eV (23% of their mean size), and by 56% in the changes between them, which missed our mark. The first figure is 25% in RPBE, 25% in BEEF-vdW and 30% in r²SCAN+rVV10. Those on a lattice site were off by 0.70 eV (50%) and 0.75 eV (79%), against measurements that we had marked beforehand as weak.", "In random samples, the differences between a case's states and tops moved by a mean 0.01 eV (1% of their mean size) and at most 0.10 eV, in 174 cases, with two more k-points each way in rev-vdW-DF2. Lone atoms' formation energies then moved by a mean 0.01 eV (1% of their mean size) and at most 0.14 eV, in 171 cases. The Bader charges' grid wasn't tested.", "Our DFT code, a second code with its own datasets, differed on the energies between states and tops by a mean 0.02 eV (1% of their mean size) and at most 0.14 eV, in 122 cases, and in r²SCAN+rVV10 by a mean 0.02 eV (1% of their mean size) and at most 0.15 eV, in 122 cases. It didn't repeat the formation energies.", "On lattice sites, a larger slab moved those differences in rev-vdW-DF2 by a mean 0.11 eV (13% of their mean size) and at most 0.53 eV, in 18 cases, and the formation energies by a mean 0.09 eV (5% of their mean size) and at most 0.59 eV, in 20 cases.", "Between the atoms, a larger slab moved those differences in rev-vdW-DF2 by a mean 0.08 eV (4% of their mean size) and at most 0.37 eV, in 9 cases, and the formation energies by a mean 0.05 eV (4% of their mean size) and at most 0.20 eV, in 9 cases.", "With three times the starts, on the same potential, 1 of 119 states and 1 of 15 tops were new or over 0.05 eV lower."], "sites": [{"site_under_the_outermost_atoms_Å": 0.0, "the_guest_lies": "in the site", "formation_energy_eV": {"rev-vdW-DF2": -0.05, "RPBE": 0.01, "BEEF-vdW": -0.04, "r²SCAN+rVV10": -0.02, "range": "0.06 eV, of values near zero", "signs": "too near zero to tell"}, "energy_over_that_at_3.2_Å_eV": {"rev-vdW-DF2": -0.69, "RPBE": -0.7, "BEEF-vdW": -0.76, "r²SCAN+rVV10": -0.65, "range": "0.11 eV, 16% of their mean size", "signs": "agree"}, "in_rev-vdW-DF2": {"move_off_the_site_Å": 0.12, "height_over_the_clean_face's_outermost_atoms_Å": 0.12, "nearest_neighbours_Å": {"Mo": [2.64, 2.66, 2.66, 2.73, 2.73, 2.74]}, "bader_charge_e": -0.47, "largest_move_of_a_film_atom_Å": 0.03, "it_and_its_neighbours_Å": "Ge 0.00 0.00 0.12; Mo 0.74 -0.52 -2.36; Mo -0.82 -2.43 -0.57; Mo 2.02 1.59 -0.57; Mo -0.76 2.03 -1.54; Mo -2.17 0.03 -1.54; Mo 2.16 -1.53 -0.58"}}, {"site_under_the_outermost_atoms_Å": 3.2, "the_guest_lies": "in the site", "formation_energy_eV": {"rev-vdW-DF2": 0.64, "RPBE": 0.71, "BEEF-vdW": 0.72, "r²SCAN+rVV10": 0.63, "range": "0.09 eV, 13% of their mean size", "signs": "agree"}, "in_rev-vdW-DF2": {"move_off_the_site_Å": 0.01, "height_over_the_clean_face's_outermost_atoms_Å": -3.22, "nearest_neighbours_Å": {"Mo": [2.66, 2.74, 2.74, 2.75, 2.75, 2.75, 2.75, 2.77, 2.77, 2.78, 2.78, 2.8]}, "bader_charge_e": -0.51, "largest_move_of_a_film_atom_Å": 0.03, "it_and_its_neighbours_Å": "Ge 0.00 0.00 -3.22; Mo -2.05 1.45 -2.36; Mo 2.13 0.00 -1.51; Mo 0.72 -2.01 -1.51; Mo -0.72 -2.51 -4.09; Mo 2.12 1.51 -4.09; Mo 2.13 -1.51 -4.10; Mo 0.73 -0.52 -5.83; Mo -0.72 2.01 -4.99; Mo -2.13 0.01 -4.99; Mo 0.62 2.57 -2.36; Mo -2.22 -1.44 -2.36; Mo -0.66 0.46 -0.54"}}], "run_times": ["rev-vdW-DF2 single points on a crystal at several volumes in VASP, 3 runs (2 to 8 atoms): 395 to 756 s each on 16 vCPUs (AMD EPYC).", "RPBE single points on a crystal at several volumes in VASP, 3 runs (2 to 8 atoms): 23 to 120 s each on 16 vCPUs (AMD EPYC).", "BEEF-vdW single points on a crystal at several volumes in VASP, 3 runs (2 to 8 atoms): 395 to 517 s each on 16 vCPUs (AMD EPYC, Intel Xeon).", "r²SCAN+rVV10 single points on a crystal at several volumes in VASP, 3 runs (2 to 8 atoms): 207 to 455 s each on 16 vCPUs (AMD EPYC).", "a search with the learned potential PET-MAD, 3 runs (52 atoms): 41 to 44 s each on 16 vCPUs (AMD EPYC).", "rev-vdW-DF2 relaxation of a slab in VASP, with the learned potential PET-MAD choosing the steps, 4 runs (52 atoms): 652 to 1,158 s each on 16 vCPUs (AMD EPYC).", "rev-vdW-DF2 single point on a slab in VASP, with Bader's charges by critic2, 3 runs (52 atoms): 579 to 783 s each on 16 vCPUs (AMD EPYC).", "RPBE, BEEF-vdW and r²SCAN+rVV10 single points on a slab in VASP, 3 runs (52 atoms): 2,684 to 3,202 s each on 16 vCPUs (AMD EPYC, Intel Xeon).", "rev-vdW-DF2 test for spin in VASP, 3 runs (52 atoms): 1,137 to 1,738 s each on 16 vCPUs (AMD EPYC, Intel Xeon)."]}